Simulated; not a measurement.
{"formula": "Ba2Ga6O11", "space_group": "Pnnm", "property": "dielectric response", "method": {"name": "r²SCAN perturbation theory, at 0 K", "program": "dft", "known_error": "In our tests against measurements, in r²SCAN, electronic permittivities of main-group and closed-shell compounds were typically 4% too high (65 crystals), and static ones under 20 were 4% off (85, mostly measured at room temperature)."}, "notes": ["The indices and the reflectance, at normal incidence, hold well below the gap and above the vibrations, and the polarisability is by Clausius and Mossotti's relation. A single permittivity is a mean over directions, and the single index and the reflectance follow from the mean electronic permittivity. The principal indices are listed lowest first, and the birefringence is their spread.", "Tensors have x along a and y in the plane of a and b, and a Born tensor is that of the atom at its site's listed position, with a row for each direction of the field. An element's sites are numbered in the structure's order.", "The listed frequencies are harmonic, at Γ and transverse, with each degenerate set given once. Stability away from Γ wasn't calculated.", "The remaining notes are on the crystal's structure and ground state.", "The gap in r²SCAN is typically 20 to 30% too narrow, by our tests."], "structure": {"cell": {"a": 5.096, "b": 22.998, "c": 8.805}, "sites": [["Ba", "4g", 0.0335, 0.155, 0], ["Ba", "4g", 0.3936, 0.6402, 0], ["Ga", "2a", 0, 0, 0], ["Ga", "2c", 0, 0.5, 0], ["Ga", "4e", 0, 0, 0.3328], ["Ga", "8h", 0.0103, 0.4272, 0.3207], ["Ga", "8h", 0.1137, 0.2868, 0.2058], ["O", "4g", 0.0605, 0.2989, 0], ["O", "4g", 0.3275, 0.0546, 0], ["O", "4g", 0.3279, 0.456, 0], ["O", "8h", 0.0063, 0.6529, 0.3208], ["O", "8h", 0.0278, 0.7835, 0.2632], ["O", "8h", 0.1442, 0.951, 0.1633], ["O", "8h", 0.1777, 0.548, 0.1576]], "relaxed_in": "r²SCAN", "starting_structure": "a calculated one from the Materials Project"}, "values": {"static_permittivity": 12.4, "electronic_permittivity": 3.47, "ionic_permittivity": 8.92, "refractive_index": 1.86, "principal_refractive_indices": [1.857, 1.864, 1.864], "birefringence": 0.008, "reflectance_below_the_gap": 0.091, "electronic_polarisability_Å3_per_formula_unit": 27.8, "static_permittivity_tensor": [[12.5, 0, 0], [0, 11.5, 0], [0, 0, 13.1]], "electronic_permittivity_tensor": [[3.47, 0, 0], [0, 3.45, 0], [0, 0, 3.48]], "born_charges_e": [{"site": "Ba1", "mean": 2.67, "tensor": [[2.61, -0.18, 0], [-0.09, 2.69, 0], [0, 0, 2.7]]}, {"site": "Ba2", "mean": 2.73, "tensor": [[2.57, 0, 0], [-0.04, 3.18, 0], [0, 0, 2.45]]}, {"site": "Ga1", "mean": 3.24, "tensor": [[3.43, -0.06, 0], [0.3, 2.99, 0], [0, 0, 3.29]]}, {"site": "Ga2", "mean": 3.11, "tensor": [[3.46, -0.01, 0], [0.28, 2.48, 0], [0, 0, 3.38]]}, {"site": "Ga3", "mean": 3.1, "tensor": [[3.36, 0.06, 0], [0.17, 2.49, 0], [0, 0, 3.46]]}, {"site": "Ga4", "mean": 2.79, "tensor": [[2.75, 0.01, 0.04], [0.18, 2.84, -0.18], [0.01, 0.09, 2.78]]}, {"site": "Ga5", "mean": 2.77, "tensor": [[2.7, 0.16, -0.01], [-0.18, 2.87, 0.14], [0.14, -0.02, 2.76]]}, {"site": "O1", "mean": -2.12, "tensor": [[-1.71, 0.11, 0], [0.21, -1.63, 0], [0, 0, -3.02]]}, {"site": "O2", "mean": -2.1, "tensor": [[-2.16, -0.29, 0], [-0.27, -1.8, 0], [0, 0, -2.33]]}, {"site": "O3", "mean": -2.12, "tensor": [[-2.24, 0.29, 0], [0.27, -1.97, 0], [0, 0, -2.15]]}, {"site": "O4", "mean": -2.03, "tensor": [[-1.76, 0.17, -0.14], [0.18, -2.62, 0.44], [-0.15, 0.45, -1.71]]}, {"site": "O5", "mean": -2.05, "tensor": [[-2.22, -0.25, -0.24], [-0.29, -2.17, -0.18], [-0.26, -0.2, -1.77]]}, {"site": "O6", "mean": -2.08, "tensor": [[-2.25, 0.49, -0.08], [0.43, -1.89, -0.12], [-0.11, -0.1, -2.1]]}, {"site": "O7", "mean": -2.07, "tensor": [[-2.14, 0.15, 0.19], [0.13, -1.88, -0.3], [0.2, -0.27, -2.18]]}], "infrared_active_frequencies_cm-1": [38, 58, 61, 69, 71, 79, 81, 81, 86, 87, 102, 108, 116, 123, 126, 136, 136, 137, 139, 148, 154, 163, 169, 173, 174, 176, 194, 198, 207, 209, 213, 221, 228, 232, 241, 244, 247, 251, 255, 257, 260, 261, 273, 295, 296, 297, 303, 311, 313, 330, 339, 342, 344, 361, 362, 371, 389, 394, 397, 406, 423, 428, 446, 447, 457, 465, 466, 470, 495, 495, 510, 513, 524, 528, 532, 563, 565, 636, 637, 665, 667, 669, 688, 689, 715, 744, 747, 749, 784, 786, 800], "permittivity_that_each_adds": [0.0, 1.09, 0.0, 0.47, 0.09, 0.54, 0.17, 0.0, 0.05, 0.0, 0.66, 0.36, 0.58, 0.06, 0.02, 0.05, 0.03, 0.06, 0.21, 0.0, 0.0, 0.01, 0.0, 0.11, 0.01, 0.15, 0.01, 0.0, 0.02, 0.07, 0.07, 0.1, 0.02, 0.01, 0.25, 0.0, 0.03, 0.01, 0.0, 0.03, 0.02, 0.12, 0.0, 0.02, 0.36, 0.07, 0.02, 0.02, 0.15, 0.24, 0.14, 0.11, 0.0, 0.31, 0.0, 0.39, 0.15, 0.04, 0.0, 0.14, 0.16, 0.02, 0.13, 0.03, 0.0, 0.03, 0.1, 0.01, 0.08, 0.01, 0.0, 0.13, 0.05, 0.03, 0.02, 0.0, 0.05, 0.09, 0.08, 0.03, 0.06, 0.08, 0.0, 0.0, 0.06, 0.0, 0.01, 0.03, 0.0, 0.02, 0.0], "other_optical_frequencies_cm-1": [32, 39, 41, 48, 49, 68, 71, 77, 78, 86, 86, 90, 94, 95, 97, 105, 105, 108, 115, 115, 120, 130, 135, 136, 139, 142, 149, 158, 160, 164, 166, 166, 171, 174, 177, 182, 186, 187, 191, 193, 199, 205, 207, 207, 213, 219, 233, 241, 242, 247, 249, 251, 254, 256, 258, 259, 262, 264, 265, 274, 281, 282, 292, 295, 305, 312, 314, 318, 322, 322, 332, 333, 339, 344, 349, 358, 362, 365, 370, 386, 389, 399, 399, 400, 400, 416, 416, 425, 427, 441, 455, 456, 457, 458, 465, 468, 468, 501, 502, 511, 514, 514, 532, 539, 539, 556, 572, 572, 604, 605, 630, 630, 638, 665, 666, 667, 669, 683, 684, 688, 689, 712, 712, 740, 743, 744, 745, 755, 755, 783, 798, 799, 802, 806], "highest_polar_longitudinal_frequency_cm-1": 804}, "ground_state": {"method": "r²SCAN", "program": "dft", "energy_above_hull_meV_per_atom": 0, "magnetic_order": "none"}, "notes_on_the_results": {"notes": ["Of the 8.92 that the ions add to the mean permittivity, 1.09 comes from the vibration at 58 cm⁻¹ (kinetic energy 51% Ba, 32% Ga and 17% O). The polar vibrations' mean frequency, weighted by what each adds and taken over inverse squares, is 108 cm⁻¹.", "The lowest optical vibration's kinetic energy is 68% Ba, 22% Ga and 10% O, and the highest one's 91% O.", "The structure's symmetry forbids piezoelectricity."]}, "run_times": {"this_property": ["r²SCAN DFPT Γ-point phonons, permittivity and Born charges with their ground state (76 atoms, 15 k-points, further k-points of its own for the field's response): 10 min on 16 vCPUs (AMD EPYC)."]}}